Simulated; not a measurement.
{"formula": "FePt6Ga", "space_group": "P4/mmm", "property": "Bader charges", "method": {"name": "r²SCAN, with Bader's analysis of the density", "program": "our DFT code", "known_error": "In our tests on over 100 crystals, our DFT code's and VASP's mean charges of an element differed by 0.01 e in the median, and by about 0.3 e at most, in perchlorates, where our DFT code's match a calculation with all the electrons."}, "notes": ["A Bader charge is not an oxidation state: in a salt it's usually smaller, and in an alloy it also counts how the atoms share the space.", "Our own script averages the atoms' charges, and gives any maximum of the density on a bond between two like atoms of a non-metal or metalloid to those atoms.", "Electrons between the atoms, as in an electride, count as an atom's unless the density has a maximum there.", "The values leave out spin–orbit coupling.", "The remaining notes are on the crystal's structure and ground state.", "r²SCAN puts the magnetic metals Cr, Fe and Co too low in energy beside many of their compounds, so one that has been made can seem unstable, most of all where that element is among its competing phases.", "r²SCAN can give a metal moments that are too large, or that the real one lacks, and can choose the wrong order."], "values": {"mean_charges_e": {"Fe": 1.07, "Pt": -0.34, "Ga": 0.98}, "mean_basin_volumes_Å3": {"Fe": 9.4, "Pt": 16.4, "Ga": 10.3}}, "structure": {"cell": {"a": 3.892, "c": 7.816}, "sites": [["Fe", "1a", 0, 0, 0], ["Pt", "1c", 0.5, 0.5, 0], ["Pt", "1d", 0.5, 0.5, 0.5], ["Pt", "4i", 0, 0.5, 0.2472], ["Ga", "1b", 0, 0, 0.5]], "relaxed_in": "r²SCAN", "starting_structure": "a calculated one from the Alexandria database"}, "ground_state": {"method": "r²SCAN", "program": "our DFT code", "energy_above_hull_meV_per_atom": 9, "magnetic_order": "antiferromagnetic"}, "run_times": {"this_property": ["Our DFT code, r²SCAN single point with Bader charges (16 atoms, 400 k-points, spin-polarised): 45 s on 16 vCPUs (AMD EPYC)."]}}